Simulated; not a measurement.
{"formula": "Ba6Al4(B6O13)(B6O14)(BO3)2", "space_group": "P-1", "property": "relaxed structure and ground state", "method": {"name": "AM05", "program": "VASP 6.6.1", "in_general": "The crystal is relaxed with density functional theory in VASP, a plane-wave PAW code, using AM05, a GGA functional, with spin. DFT starts from a learned potential's guess (PET-MAD or PET-OMat) where that lies near the starting structure, and from the starting structure too where the guess goes far. A few collinear magnetic orders are tried wherever a moment survives, and the relaxation keeps the starting symmetry unless such an order lowers it. All this is at 0 K, for perfectly ordered crystals, without zero-point energy, spin–orbit coupling, a Hubbard U or long-range dispersion forces. VASP gives the energies, forces and stresses, and our own optimiser moves the atoms and the cell, with the stress corrected for the finite cutoff."}, "structure": {"cell": {"a": 7.052, "b": 13.979, "c": 14.734, "alpha": 86.75, "beta": 89.13, "gamma": 84}, "sites": [["Ba", "2i", 0.0487, 0.1433, 0.2433], ["Ba", "2i", 0.0571, 0.6372, 0.2418], ["Ba", "2i", 0.2054, 0.9027, 0.4532], ["Ba", "2i", 0.212, 0.4071, 0.4525], ["Ba", "2i", 0.4238, 0.8862, 0.1762], ["Ba", "2i", 0.4326, 0.3911, 0.1723], ["Al", "2i", 0.0515, 0.5922, 0.9661], ["Al", "2i", 0.0629, 0.1792, 0.9573], ["Al", "2i", 0.2824, 0.6405, 0.6269], ["Al", "2i", 0.2895, 0.1385, 0.6278], ["B", "2i", -0.0026, 0.6091, 0.77], ["B", "2i", 0.009, 0.1144, 0.7736], ["B", "2i", 0.1569, 0.6694, 0.4446], ["B", "2i", 0.16, 0.1673, 0.4465], ["B", "2i", 0.2279, 0.3684, 0.9326], ["B", "2i", 0.252, 0.8623, 0.9242], ["B", "2i", 0.4147, 0.4449, 0.6475], ["B", "2i", 0.4209, 0.1188, 0.0344], ["B", "2i", 0.4275, 0.624, 0.0347], ["B", "2i", 0.4278, 0.9434, 0.648], ["B", "2i", 0.4307, 0.7237, 0.3392], ["B", "2i", 0.4302, 0.2269, 0.3392], ["B", "2i", 0.4735, 0.3737, 0.8032], ["B", "2i", 0.4992, 0.1264, 0.1994], ["O", "2i", 0.0476, 0.3663, 0.1411], ["O", "2i", 0.0484, 0.8452, 0.1434], ["O", "2i", 0.0678, 0.8567, 0.9464], ["O", "2i", 0.0688, 0.5924, 0.424], ["O", "2i", 0.077, 0.0902, 0.4214], ["O", "2i", 0.0782, 0.3039, 0.9636], ["O", "2i", 0.0979, 0.9488, 0.2621], ["O", "2i", 0.1114, 0.4496, 0.2717], ["O", "2i", 0.1135, 0.4611, 0.9491], ["O", "2i", 0.1442, 0.6541, 0.7266], ["O", "2i", 0.1674, 0.149, 0.7319], ["O", "2i", 0.1615, 0.1935, 0.5357], ["O", "2i", 0.1714, 0.6999, 0.5316], ["O", "2i", 0.2285, 0.7269, 0.373], ["O", "2i", 0.2345, 0.229, 0.3796], ["O", "2i", 0.2902, 0.6243, 0.9714], ["O", "2i", 0.2968, 0.1194, 0.9652], ["O", "2i", 0.2889, 0.353, 0.8402], ["O", "2i", 0.3069, 0.8604, 0.8348], ["O", "2i", 0.3424, 0.5209, 0.5921], ["O", "2i", 0.3516, 0.0189, 0.5938], ["O", "2i", 0.3742, 0.1034, 0.1242], ["O", "2i", 0.3957, 0.5986, 0.1255], ["O", "2i", 0.3892, 0.871, 0.9902], ["O", "2i", 0.3947, 0.3536, 0.9943], ["O", "2i", 0.4092, 0.2106, 0.2408], ["O", "2i", 0.4238, 0.7075, 0.2411], ["O", "2i", 0.4427, 0.8527, 0.6158], ["O", "2i", 0.449, 0.3558, 0.612], ["O", "2i", 0.4508, 0.4587, 0.7372], ["O", "2i", 0.488, 0.9578, 0.7349], ["O", "2i", 0.4929, 0.8173, 0.3534], ["O", "2i", 0.5022, 0.6805, 0.6509]], "relaxed_in": "AM05", "starting_structure": "a measured one from the Crystallography Open Database", "before_relaxation": {"space_group": "P-1", "cell": {"a": 7.007, "b": 13.88, "c": 14.702, "alpha": 86.48, "beta": 88.99, "gamma": 83.46}, "sites": [["Ba", "2i", 0.0414, 0.1458, 0.2423], ["Ba", "2i", 0.0496, 0.6409, 0.242], ["Ba", "2i", 0.2122, 0.9055, 0.4539], ["Ba", "2i", 0.2159, 0.408, 0.4531], ["Ba", "2i", 0.428, 0.8879, 0.175], ["Ba", "2i", 0.4365, 0.3904, 0.172], ["Al", "2i", 0.0504, 0.5927, 0.965], ["Al", "2i", 0.0606, 0.1786, 0.9574], ["Al", "2i", 0.2824, 0.6418, 0.6267], ["Al", "2i", 0.2862, 0.1408, 0.6279], ["B", "2i", 0.0008, 0.6096, 0.7693], ["B", "2i", 0.009, 0.1146, 0.7731], ["B", "2i", 0.1579, 0.671, 0.4459], ["B", "2i", 0.1603, 0.1692, 0.4467], ["B", "2i", 0.2328, 0.3674, 0.932], ["B", "2i", 0.2532, 0.8631, 0.9257], ["B", "2i", 0.4165, 0.4451, 0.6478], ["B", "2i", 0.4184, 0.1189, 0.0344], ["B", "2i", 0.4239, 0.6253, 0.0346], ["B", "2i", 0.4251, 0.9444, 0.6487], ["B", "2i", 0.4297, 0.7249, 0.3384], ["B", "2i", 0.431, 0.2268, 0.3397], ["B", "2i", 0.4791, 0.3731, 0.8033], ["B", "2i", 0.4978, 0.1275, 0.1992], ["O", "2i", 0.0455, 0.3628, 0.1416], ["O", "2i", 0.0495, 0.8474, 0.1429], ["O", "2i", 0.0704, 0.8541, 0.9475], ["O", "2i", 0.0718, 0.5944, 0.4251], ["O", "2i", 0.0781, 0.0927, 0.4229], ["O", "2i", 0.0804, 0.3062, 0.963], ["O", "2i", 0.0959, 0.9496, 0.2626], ["O", "2i", 0.1057, 0.45, 0.2699], ["O", "2i", 0.1167, 0.4602, 0.9514], ["O", "2i", 0.1481, 0.6542, 0.7271], ["O", "2i", 0.1618, 0.1524, 0.731], ["O", "2i", 0.1637, 0.197, 0.5353], ["O", "2i", 0.1713, 0.7014, 0.5326], ["O", "2i", 0.2299, 0.7291, 0.3744], ["O", "2i", 0.2335, 0.2306, 0.3796], ["O", "2i", 0.2888, 0.6241, 0.9712], ["O", "2i", 0.2939, 0.117, 0.9666], ["O", "2i", 0.2939, 0.3541, 0.84], ["O", "2i", 0.3095, 0.8564, 0.8363], ["O", "2i", 0.3438, 0.5227, 0.5926], ["O", "2i", 0.3489, 0.0215, 0.5949], ["O", "2i", 0.373, 0.1035, 0.1245], ["O", "2i", 0.3898, 0.5997, 0.1251], ["O", "2i", 0.3916, 0.869, 0.9908], ["O", "2i", 0.3989, 0.3515, 0.9935], ["O", "2i", 0.407, 0.2103, 0.2415], ["O", "2i", 0.4196, 0.7079, 0.2417], ["O", "2i", 0.4431, 0.8547, 0.616], ["O", "2i", 0.448, 0.356, 0.6131], ["O", "2i", 0.4587, 0.4586, 0.7366], ["O", "2i", 0.4843, 0.9577, 0.7363], ["O", "2i", 0.4966, 0.8169, 0.3523], ["O", "2i", 0.4998, 0.6813, 0.6508]]}}, "values": {"volume_Å3_per_atom": 12.65, "density_g_per_cm3": 3.71, "band_gap_eV": 4.71, "least_direct_gap_eV": 4.71, "magnetic_order": "none"}, "measured": ["The calculation began from the structure of COD 1560698 (Chen et al., Journal of Solid State Chemistry, 2016, doi:10.1016/j.jssc.2016.10.014)."], "notes_on_the_results": {"notes": ["Relaxed Ba₆Al₄(B₆O₁₃)(B₆O₁₄)(BO₃)₂: space group P-1, 114 atoms in the primitive cell, 12.65 Å³ per atom, 3.71 g/cm³", "Neighbours: Ba1 and Ba4 have 10 O at 2.67 to 3.44 Å [more O from 3.86 Å]. Ba2 has 9 O at 2.62 to 3.27 Å [1 more O at 3.48 Å]. Ba3 has 10 O (9 at 2.69 to 3.04 and 1 at 3.46 Å) [3 more O at 3.96 to 4.03 Å]. Ba5 has 9 O at 2.62 to 3.18 Å [1 more O at 3.74 Å]. Ba6 has 9 O (8 at 2.68 to 2.93 and 1 at 3.34 Å) [1 more O at 3.80 Å]. Al1 has 5 O at 1.78 to 1.97 Å. Al2, Al3 and Al4 have 4 O at 1.74 to 1.78 Å [AlO₄ tetrahedron, angles 103 to 117°]. B1, B2, B3, B4, B6, B7, B8, B9 and B10 have 3 O at 1.34 to 1.41 Å. B5, B11, B12, B13 and B14 have 4 O at 1.44 to 1.51 Å. O1, O2, O20 and O21 have 1 B at 1.36 to 1.41 Å, 1 Al at 1.76 to 1.78 Å (B–O–Al 125 to 136°) and 2 Ba (1 at 2.82 to 2.96 and 1 at 3.17 to 3.46 Å). O3, O16 and O17 have 1 B at 1.34 to 1.35 Å, 1 Al at 1.76 to 1.79 Å (B–O–Al 128 to 138°) and 1 Ba at 2.84 to 2.93 Å. O4, O5, O7 and O8 have 1 B at 1.35 to 1.36 Å and 3 Ba at 2.62 to 2.95 Å. O6 has 1 B at 1.51 Å, 2 Al at 1.76 and 1.97 Å and 1 Ba at 3.22 Å. O9 has 1 B at 1.48 Å and 2 Al at 1.87 Å. O10, O11, O12 and O13 have 1 B at 1.38 to 1.39 Å, 1 Al at 1.74 to 1.76 Å (B–O–Al 130 to 137°) and 2 Ba at 3.03 to 3.34 Å. O14, O15, O22, O23, O26 and O27 have 2 B at 1.37 to 1.50 Å (120 to 130° apart) and 2 Ba at 2.62 to 3.07 Å. O18, O19, O24, O25, O28, O29, O30 and O31 have 2 B at 1.37 to 1.49 Å (117 to 125° apart) and 1 Ba at 2.73 to 2.95 Å. O32 and O33 have 1 B at 1.44 to 1.45 Å, 1 Al at 1.74 to 1.75 Å (B–O–Al 135 to 136°) and 2 Ba at 2.70 to 2.77 Å. The shortest Al–Al distance is 2.87 Å, Ba–B 3.13 Å and Ba–Al 3.53 Å.", "Elemental O couldn't be calculated in AM05, so there is no formation energy.", "Magnetism: no moments survive from a start with parallel spins.", "Band gap (AM05): 4.71 eV, direct, at Γ."]}, "run_times": {"this_calculation": ["The learned potential PET-MAD, first guess at the structure, which DFT may not use (114 atoms): 1.8 min on 4 vCPUs (AMD EPYC).", "VASP, AM05 single point, 2 runs (114 atoms): 22 min (4 k-points, spin-polarised, light settings) and 52 min (16 k-points) on 32 vCPUs.", "The learned potential PET-OMat, finite-difference Hessian to precondition DFT's relaxation (114 atoms): 84 s on 4 vCPUs (AMD EPYC).", "VASP, AM05 relaxation (114 atoms, 4 k-points, 5 steps): 90 min on 32 vCPUs (Intel Xeon).", "VASP, AM05 single point with band energies (114 atoms, 8 k-points, bands at 49 k-points): 2.2 h on 32 vCPUs (Intel Xeon).", "Together these used 159 vCPU-hours."]}}